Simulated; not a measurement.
{"formula": "WCoP", "space_group": "Pnma", "property": "vacancy", "of": {"defect": "Co vacancy", "charge": 0}, "method": {"name": "r²SCAN supercell, relaxed in a fixed cell", "program": "dft", "known_error": "In 25 pure metals the vacancy's energy was 0.3 eV from the measured one on average and up to 1.1 eV off; no alloy or metallic compound was checked, and of magnetic compounds only two oxides, whose O vacancies were 0.3 and 0.9 eV too high."}, "notes": ["It is in a supercell of 72 atoms that repeats every 9.6 Å.", "In the compound the chemical potential of Co is at most its element's, and wherever it is lower, the vacancy costs less by as much.", "The values leave out spin–orbit coupling.", "The remaining notes are on the crystal's structure and ground state.", "r²SCAN puts the magnetic metals Cr, Fe and Co too low in energy beside many of their compounds, so one that has been made can seem unstable, most of all where that element is among its competing phases."], "values": {"formation_energy_with_its_atom_put_in_its_element_eV": 1.05, "the_same_with_no_atom_moved_eV": 1.31, "element_as": "ferromagnetic fcc Co (space group Fm-3m, lower in r²SCAN than its usual form)", "change_of_net_moment_muB": 0.0}, "structure": {"cell": {"a": 5.751, "b": 3.732, "c": 6.679}, "sites": [["W", "4c", 0.0333, 0.25, 0.1682], ["Co", "4c", 0.1396, 0.25, 0.569], ["P", "4c", 0.2681, 0.25, 0.8786]], "relaxed_in": "r²SCAN", "starting_structure": "a calculated one from the Materials Project"}, "ground_state": {"method": "r²SCAN", "program": "dft", "energy_above_hull_meV_per_atom": 7, "magnetic_order": "none"}, "notes_on_the_results": {"notes": ["Relaxing moves the nearest atoms: 4 P by 0.08 Å inwards on average.", "A learned potential (PET-OMat) gave DFT its first guess, and found no other low minimum by pushing the atoms around this vacancy."]}, "run_times": {"this_property": ["The learned potential PET-OMat, relaxations of a supercell with a vacancy (71 atoms, 1 defect position): 27 s on 16 vCPUs (AMD EPYC).", "r²SCAN relaxation in a fixed cell, 2 runs (18 k-points): 64 s (72 atoms, 4 steps) and 67 s (71 atoms, 5 steps) on 16 vCPUs (AMD EPYC).", "r²SCAN single point, 5 runs: from 45 s (71 atoms, 18 k-points) to 4.9 min (71 atoms, 180 k-points) on 16 vCPUs (AMD EPYC), summing to 12 min.", "r²SCAN single point (12 atoms, 108 k-points): 23 s on 4 vCPUs (AMD EPYC).", "Together these used 3.8 vCPU-hours.", "Its runs, timed or not, include those on the perfect crystal, but not any shared ones behind its element's energy."]}}